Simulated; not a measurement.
{"formula": "KAlWO5", "space_group": "C2/c", "property": "orbital make-up of the electronic states", "method": {"name": "r²SCAN, with Löwdin's projections of the states", "program": "our DFT code", "known_error": "In our tests on 61 crystals, our DFT code and VASP agreed within 0.05 eV on a centre and 1 point on a share nine times in ten, but another choice of orbitals often changes a share by 10 to 60% of itself, and typically moves a centre by 0.1 eV, or by 0.3 for an early metal's d and 0.7 for a metal's p."}, "notes": ["Our DFT code projects the states on free atoms' orbitals, made orthogonal by Löwdin's method, and our own script averages over energy, so counts and shares are approximate.", "A shell's centre is the mean energy of the middle 80% of its filled states, over all its element's atoms, and its marks are the means around their 10% and 90% points. Its count includes its share of the bonds, so a formally empty shell has one too.", "What a shell has below the lowest energy that is counted, as in the 2s bands of N, O and F, is left out, so its count can be short.", "Energies are from the valence-band top, and states are counted down to −12 eV, or −17 for K 3p. A shell may have gaps between its marks, so its centre is a mean and needn't be a level. Weight in a distant band can pull a mark far out, and the centre too.", "The shares of the highest filled and the lowest empty state are means over any states that are degenerate with them. Those within 0.3 eV can differ, since a flatter band nearby can outweigh that state.", "The rest of the states lies in shells that aren't named, such as most elements' outer s, or in no orbital, as between the atoms. Most metals' empty p shells aren't projected on, so their neighbours' counts and shares take in part of that weight.", "These states are calculated without spin–orbit coupling, which would split W 5d.", "The remaining notes are on the crystal's structure and ground state.", "In a wide-gap oxide of Ti, V, Nb, Ta, Mo or W, the gap in r²SCAN is typically 0 to 15% below the measured edge of absorption, by our tests."], "values": {"filled_shells": {"K 3p": {"electrons_per_atom": 5.9, "centre_eV": -10.42, "lower_mark_eV": -10.5, "upper_mark_eV": -10.2}, "Al 3p": {"electrons_per_atom": 0.6, "centre_eV": -3.18, "lower_mark_eV": -5.3, "upper_mark_eV": -1.0}, "W 5d": {"electrons_per_atom": 3.0, "centre_eV": -4.16, "lower_mark_eV": -5.9, "upper_mark_eV": -2.4}, "O 2p": {"electrons_per_atom": 5.0, "centre_eV": -2.19, "lower_mark_eV": -5.0, "upper_mark_eV": -0.4}}, "shares_within_0.3_eV_of_the_valence_band_top_percent": {"O 2p": 97, "the rest": 2}, "shares_within_0.3_eV_of_the_conduction_band_bottom_percent": {"W 5d": 67, "O 2p": 28, "Al 3p": 2, "the rest": 3}, "shares_of_the_highest_filled_state_percent": {"O 2p": 98, "W 5d": 1, "the rest": 1}, "shares_of_the_lowest_empty_state_percent": {"W 5d": 68, "O 2p": 26, "Al 3p": 3, "the rest": 2}}, "structure": {"cell": {"a": 6.994, "b": 9.096, "c": 7.395, "beta": 116.06}, "sites": [["K", "4e", 0, 0.3295, 0.25], ["Al", "4e", 0, 0.6876, 0.25], ["W", "4a", 0, 0, 0], ["O", "4e", 0, 0.0538, 0.25], ["O", "8f", 0.0833, 0.1941, 0.607], ["O", "8f", 0.2126, 0.4318, 0.8972]], "relaxed_in": "r²SCAN", "starting_structure": "a calculated one from the Alexandria database"}, "ground_state": {"method": "r²SCAN", "program": "our DFT code", "energy_above_hull_meV_per_atom": 79, "magnetic_order": "none"}, "notes_on_the_results": {"notes": ["The highest energy at which K 3p holds most of the states is −10.31 eV, and the next band begins 3.55 eV above that."]}, "run_times": {"this_property": ["Our DFT code, r²SCAN single point with density of states (16 atoms, 100 k-points, 1,089-point k-mesh for the density of states): 39 s on 16 vCPUs (Intel Xeon)."]}}